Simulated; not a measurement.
{"formula": "TeO2", "space_group": "Pmc2_1", "property": "lattice thermal conductivity", "of": {"temperature_K": 300}, "method": {"name": "harmonic phonons by finite displacements in r²SCAN+rVV10", "program": "Our DFT code for the forces and phonopy 4.13 for the interpolation, with our own scripts for the force constants and sums", "known_error": "In our tests of r²SCAN, 11 of 136 crystals with a measured structure had an imaginary mode, and in 7 crystals whose lowest mode was at 20i to 73i cm⁻¹, VASP's lay within 9 cm⁻¹ of it."}, "notes": ["Wavevectors q are in the reciprocal axes of the conventional cell.", "The values leave out spin–orbit coupling.", "The remaining notes are on the crystal's structure and ground state.", "The gap in r²SCAN+rVV10 is typically 20 to 30% too narrow, by our tests."], "values": {"conductivity_W_per_m_K": null}, "structure": {"cell": {"a": 5.342, "b": 4.349, "c": 7.773}, "sites": [["Te", "2a", 0, 0.1172, 0], ["Te", "2b", 0.5, 0.2818, 0.3622], ["O", "2a", 0, 0.2174, 0.2323], ["O", "2b", 0.5, 0.3068, 0.921], ["O", "4c", 0.2494, 0.2017, 0.5375]], "relaxed_in": "r²SCAN+rVV10", "starting_structure": "a calculated one from the Alexandria database"}, "ground_state": {"method": "r²SCAN+rVV10", "program": "our DFT code", "energy_above_hull_meV_per_atom": 41, "magnetic_order": "none"}, "notes_on_the_results": {"notes": ["No conductivity was calculated, since the Boltzmann equation needs every phonon to be real.", "There are imaginary modes at 4 of the 8 wavevectors that were calculated. The lowest calculated mode is 93i cm⁻¹ at q = (0, 1/2, 0). It has 57% of its kinetic energy on O and 43% on Te, and moves the atoms mostly along a. O moves furthest. So the crystal would distort at 0 K, unless zero-point motion prevents it. Heat can make such a structure stable, which harmonic phonons can't show.", "The remaining notes are on the crystal's structure and ground state.", "The crystal lies 41 meV per atom above another structure of this formula, a measured one (COD 1530871) in space group P4_32_12, whose strongest bonds, judged by their lengths, form a three-dimensional network."]}, "run_times": {"this_property": ["Our DFT code, r²SCAN+rVV10 single point (12 atoms, 96 k-points): 17 s on 4 vCPUs (AMD EPYC).", "Our DFT code, r²SCAN+rVV10 single point, 91 runs: from 7 s (12 atoms, 96 k-points) to 34 s (24 atoms, 48 k-points) on 16 vCPUs, summing to 21 min.", "Our DFT code, r²SCAN DFPT permittivity and Born charges with their ground state (12 atoms, 48 k-points, further k-points of its own for the field's response): 22 s on 16 vCPUs (AMD EPYC).", "phonopy, phonon spectrum and thermal properties from given force constants (12 atoms): 2 s on 4 vCPUs (AMD EPYC).", "phonopy, phonon density of states from given force constants (12 atoms): 2 s on 4 vCPUs (AMD EPYC).", "Together these used 5.6 vCPU-hours."]}}